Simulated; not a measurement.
{"formula": "Pr3Ga3Ge2O10S3", "space_group": "P-62c", "property": "relaxed structure and ground state", "method": {"name": "PBE0", "program": "our DFT code", "in_general": "The crystal is relaxed with density functional theory in our DFT code, a plane-wave PAW code, using PBE0, a hybrid functional with a quarter of exact exchange, with spin. DFT starts from a learned potential's guess (PET-MAD or PET-OMat) where that lies near the starting structure, and from the starting structure too where the guess goes far. A few collinear magnetic orders are tried wherever a moment survives, and the relaxation keeps the starting symmetry unless such an order lowers it. All this is at 0 K, for perfectly ordered crystals, without zero-point energy, spin–orbit coupling, a Hubbard U or long-range dispersion forces. Here r²SCAN relaxes each crystal first and searches its magnetic orders. PBE0 then relaxes it again on a coarser k-mesh, and its energy is corrected to the usual mesh by the change that r²SCAN shows between the two. In HSE06, where we tested it, that leaves an error of about 2 meV per atom in an insulator, and up to 20 in a metal. Where both functionals give a crystal no moments and a gap of over 0.15 eV, and r²SCAN shows that the coarser mesh displaces its structure, that is corrected in the same way.", "caveats": ["Holding 4f in the core can leave false steps in formation energy against La and Lu, which keep it in the valence. We haven't measured them in PBE0. A frozen 4f shell overstates the lanthanides' contraction. In our r²SCAN tests against measured cells, insulators' volumes were typically 2% too large with Pr or Nd and 1 to 2% too small with Dy to Tm, against 0.5% too large with Y, La or Lu.", "Pr's filled 4f level can really lie above the anions' bands, and narrow the gap greatly. Pr₂O₃'s measured optical gap is 3.9 eV (quoted by Boust et al., arXiv:2110.00400), while in our test HSE06 gave 5.3 with that shell frozen.", "The starting structure is from Yan et al., Dalton Transactions, 2025, doi:10.1039/d5dt01100k, with one misprinted coordinate corrected.", "Our PAW files hold the 4f electrons of Pr in the core, as those of a trivalent ion, so its 4f moments and levels are left out unless a method treats that shell by name."]}, "notes": ["Pr is calculated as trivalent, with its 4f electrons held in the core, so their moment and levels are left out. Its PAW file is pslibrary's, regenerated by Quantum ESPRESSO 7.5's atomic code with an added f projector that was set by agreement with VASP."], "values": {"volume_Å3_per_atom": 15.62, "density_g_per_cm3": 5.23, "formation_energy_eV_per_atom": -2.254, "band_gap_eV": 5.3, "magnetic_order_without_4f_moments": "none"}, "structure": {"cell": {"a": 10.11, "c": 7.413}, "sites": [["Pr", "6h", 0.029, 0.3855, 0.25], ["Ga", "6g", 0.8108, 0, 0], ["Ge", "4f", "1/3", "2/3", 0.0088], ["O", "2c", "1/3", "2/3", 0.25], ["O", "6g", 0.1769, 0, 0], ["O", "12i", 0.1598, 0.5051, 0.5353], ["S", "6h", 0.0205, 0.6944, 0.25]], "relaxed_in": "PBE0", "starting_structure": "a measured one, from a paper's table", "before_relaxation": {"space_group": "P-62c", "cell": {"a": 10.092, "c": 7.425}, "sites": [["Pr", "6h", 0.0239, 0.3814, 0.25], ["Ga", "6g", 0.8094, 0, 0], ["Ge", "4f", "1/3", "2/3", 0.0114], ["O", "2c", "1/3", "2/3", 0.25], ["O", "6g", 0.1764, 0, 0], ["O", "12i", 0.16, 0.5033, 0.5342], ["S", "6h", 0.0163, 0.6903, 0.25]]}}, "notes_on_the_results": {"notes": ["Relaxed Pr₃Ga₃Ge₂O₁₀S₃: space group P-62c, 42 atoms in the primitive cell, 15.62 Å³ per atom, 5.23 g/cm³", "Neighbours: Pr has 7 O at 2.36 to 2.97 Å and 2 S at 3.14 and 3.17 Å [1 more S at 3.87 Å]. Ga has 2 O at 1.85 Å (113° apart) and 2 S at 2.26 Å [GaO₂S₂ tetrahedron, angles 104 to 113°]. Ge has 4 O (3 at 1.73 and 1 at 1.79 Å) [GeO₄, with angles of 101 and 116°]. O1 has 2 Ge at 1.79 Å (180° apart) and 3 Pr at 2.97 Å. O2 has 2 Ga at 1.85 Å (127° apart) and 2 Pr at 2.71 Å. O3 has 1 Ge at 1.73 Å and 2 Pr at 2.36 and 2.47 Å. S has 2 Ga at 2.26 Å (110° apart) and 2 Pr at 3.14 and 3.17 Å. The shortest Ga–Ga distance is 3.31 Å, Pr–Ge 3.46 Å, Ge–Ge 3.58 Å, Pr–Ga 3.64 Å and Pr–Pr 3.74 Å.", "Formation energy: −2.254 eV per atom, from double hcp Pr (space group P6_3/mmc), α-Ga (space group Cmce), Ge (space group Fd-3m), O₂ molecules and orthorhombic S₈ (space group Fddd).", "Holding 4f in the core can leave false steps in formation energy against La and Lu, which keep it in the valence. We haven't measured them in PBE0. A frozen 4f shell overstates the lanthanides' contraction. In our r²SCAN tests against measured cells, insulators' volumes were typically 2% too large with Pr or Nd and 1 to 2% too small with Dy to Tm, against 0.5% too large with Y, La or Lu. Pr's filled 4f level can really lie above the anions' bands, and narrow the gap greatly. Pr₂O₃'s measured optical gap is 3.9 eV (quoted by Boust et al., arXiv:2110.00400), while in our test HSE06 gave 5.3 with that shell frozen.", "Magnetism: no moments. Pr's 4f moment is left out, since its 4f electrons are held in the core.", "r²SCAN had relaxed the crystal to 15.60 Å³ per atom.", "Band gap (PBE0): 5.30 eV. Whether it is direct is left open, since the calculated cell is nearly 2 copies of a smaller one, whose bands it folds together. On this structure r²SCAN's gap is 3.76 eV."]}, "run_times": {"this_calculation": ["The learned potential PET-OMat, first guess at the structure, which DFT may not use (42 atoms): 14 s on 4 vCPUs (AMD EPYC).", "Our DFT code, r²SCAN single point, 3 runs (42 atoms): from 15 s (80 k-points) to 28 s (3×3×3 k-mesh, spin-polarised) on 16 vCPUs, summing to 63 s.", "Our DFT code, r²SCAN single point (42 atoms, 12 k-points): 12 s on 4 vCPUs (AMD EPYC).", "Our DFT code, r²SCAN relaxation (42 atoms, 3×3×3 k-mesh, 6 steps): 22 s on 16 vCPUs (AMD EPYC).", "Our DFT code, PBE0 relaxation (42 atoms, 12 k-points, 6 steps): 18 min on 16 vCPUs (Intel Xeon).", "Our DFT code, r²SCAN single point with band energies, 2 runs (42 atoms, 3×3×3 k-mesh): 44 s (bands at 24 k-points) and 57 s (bands at 12 k-points) on 16 vCPUs (Intel Xeon).", "Our DFT code, PBE0 single point with band energies (42 atoms, 12 k-points, bands at 1 k-point): 7.4 min on 16 vCPUs (Intel Xeon).", "Together these used 7.8 vCPU-hours."]}}